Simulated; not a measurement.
{"formula": "ZnS", "space_group": "F-43m", "property": "a dopant's or impurity's charge states, levels and formation energy", "of": {"defect": "Cl on S's site"}, "series": ["Guests on S's site in ZnS (F-43m)", "Cl on S's site in different crystals"], "results": {"r²SCAN": {"method": {"name": "r²SCAN supercell at one k-point, searched from several starting structures in PBEsol, corrected for its size, and set against HSE06's band edges, with the energies of the states that are stable or nearly so from a larger supercell of 128 atoms", "program": "VASP 6.6.1 for the supercells and the alignment of the band edges, and our DFT code for the host's permittivities, gap in HSE06 and competing phases, with our own scripts for the search, the relaxations and the size correction", "known_error": "As it's run here, 16 levels of single donors were 0.12 eV from measured ones on average, or 39% of their mean depth. It gave no value for 4 more, which may be the harder ones. The tests of the method as it's run here weren't blind: the calculation, and our rules for which values count, were refined after results on those cases had been seen, though nothing was fitted to them. With earlier builds and no larger supercell, a blind test missed our pass mark on 20 donors, whose depths were 0.15 eV from measured ones on average (75% of the mean depth). Formation energies were checked only for 8 interstitial 3d metals in Si, and were 0.43 eV (16%) from measured ones on average, and mostly too low.", "formation_energies": "They are VASP's, all lowered by 0.02 eV, which is our DFT code's difference from it on single points at a charge of +1, each with its own elements. That is because VASP's PAW files here are lighter."}, "values": {"host_band_gap_in_HSE06_eV": 3.38, "stable_charges": [1, -1], "further_charges_may_be_stable": true, "transition_levels": [{"charges": "+1/-1", "above_valence_band_eV": 3.32, "below_conduction_band_eV": 0.05}], "formation_energy_with_fermi_level_at_valence_band_top_eV": {"+1": -1.46, "-1": 5.19}, "formation_energy_with_fermi_level_in_mid_gap_eV": 0.23, "growth_for_these_energies": {"favours_the_defect": "most", "chemical_potentials_from_elements_at_0_K_eV": {"Cl": -2.07, "S": -1.97}, "in_equilibrium_with": ["elemental Zn", "solid ZnCl₂ from the Materials Project"]}}, "bader_charges": {"method": "Bader's partition of r²SCAN's density in our DFT code, on VASP's structures and spins, in units of e. They are usually much smaller than formal charges.", "by_the_cell's_charge": {"+1": {"guest": -0.66, "atom_that_it_replaces": -0.97, "nearest_neighbours": [{"element": "Zn", "count": 4, "mean_charge": 1.0, "in_the_perfect_crystal": 0.97}]}, "−1": {"guest": -0.68, "atom_that_it_replaces": -0.97, "nearest_neighbours": [{"element": "Zn", "count": 3, "mean_charge": 0.83, "in_the_perfect_crystal": 0.97}]}}}, "second_code": {"method": "Our DFT code repeated the stable states in r²SCAN as single points on VASP's structures and spins, with its own PAW files and its own energies of the elements. It then searched each for a lower electronic state, with the spin free and the atoms held. The structures, the band edges, any change in a larger supercell and any hydrogen-like estimate are taken from the first calculation, so those aren't checked.", "levels_above_valence_band": {"(+1/−1)": {"VASP_eV": 3.32, "dft_eV": 3.33, "difference_as_percent_of_the_gap": 0.2}}, "formation_energy_from_the_elements_in_mid_gap": {"VASP_eV": 0.14, "dft_eV": 0.12, "difference_as_percent": -11.4}, "search_by_charge": {"+1": "It found no state more than 0.05 eV lower.", "−1": "It found no state more than 0.05 eV lower."}}}, "HSE06": {"method": {"name": "HSE06 supercell at one k-point, with the atoms relaxed from where r²SCAN left them after a search in PBEsol, and corrected for its size, with r²SCAN's changes of energy in a larger supercell of 128 atoms", "program": "Our DFT code, after the semilocal runs in VASP 6.6.1, with our own scripts for the search, the relaxations and the size correction", "known_error": "As it's run here, 19 levels of single donors were 0.10 eV from measured ones on average, or 32% of their mean depth. It gave no value for 1 more, which may be the harder ones. The tests of the method as it's run here weren't blind: the calculation, and our rules for which values count, were refined after results on those cases had been seen, though nothing was fitted to them. With an earlier build of VASP, no larger supercell and the atoms held, a blind test missed our pass mark on 20 donors, whose depths were 0.13 eV from measured ones on average (59% of the mean depth)."}, "values": {"host_band_gap_eV": 3.38, "stable_charges": [1, 0], "transition_levels": [{"charges": "+1/0", "rests_on": "a hydrogen-like model with r²SCAN's band mass", "above_valence_band_eV": 3.34, "below_conduction_band_eV": 0.04, "kind": "shallow donor"}]}}, "DD-RSH-CAM": {"method": {"name": "DD-RSH-CAM supercell at one k-point, with the atoms relaxed from where r²SCAN left them after a search in PBEsol, and corrected for its size, with r²SCAN's changes of energy in a larger supercell of 128 atoms", "program": "Our DFT code, after the semilocal runs in VASP 6.6.1, with our own scripts for the search, the relaxations and the size correction", "known_error": "As it's run here, 20 levels of single donors were 0.15 eV from measured ones on average, or 50% of their mean depth, and mostly too deep. The tests of the method as it's run here weren't blind: the calculation, and our rules for which values count, were refined after results on those cases had been seen, though nothing was fitted to them. With an earlier build of VASP, no larger supercell and the atoms held, a blind test missed our pass mark on 17 donors, whose depths were 0.19 eV from measured ones on average (79% of the mean depth)."}, "values": {"host_band_gap_eV": 4.09, "stable_charges": [1, -1], "further_charges_may_be_stable": true, "transition_levels": [{"charges": "+1/-1", "above_valence_band_eV": 3.97, "below_conduction_band_eV": 0.12}]}}}, "agreement": "The functionals r²SCAN, HSE06 and DD-RSH-CAM agree that this defect can turn positive (a donor level), but not on whether it can also turn negative (an acceptor level): in r²SCAN and DD-RSH-CAM it is stable at a charge of +1 and −1; in HSE06 at +1 and 0. A level counts here however deep it is, and needn't dope the crystal. Further charges may be stable in r²SCAN and DD-RSH-CAM. The one level that can be compared is (+1/−1): r²SCAN and DD-RSH-CAM put it 98% and 97% of the way up their gaps, and differ by 1% of the gap. These results aren't independent: the hybrids start from r²SCAN's structures and spins, or from each other's, and try no other charge, and r²SCAN takes HSE06's band edges.", "formation_energy_from_the_elements_in_mid_gap": {"about": "The guest comes from its element at 0 K, and any atom that it replaces returns to its own, so no compound limits their chemical potentials. The Fermi level is in the middle of HSE06's gap, and each method has its own lowest charge there. The elements have r²SCAN's structures and magnetic orders in each method, but for weak moments and moves worth under 0.05 eV, and any change that r²SCAN found in a larger supercell is added in each. Unless it's noted otherwise, the r²SCAN and rev-vdW-DF2 values are VASP's, shifted by our DFT code's difference from it on single points in r²SCAN. The HSE06 value comes from the same code and supercells as its levels, with no dispersion forces. The rev-vdW-DF2 value comes from single points in VASP on r²SCAN's structures and spins, at each charge within 0.5 eV of the lowest in r²SCAN. HSE06's and rev-vdW-DF2's formation energies haven't been checked against measurements.", "r²SCAN": {"program": "VASP, shifted towards our DFT code", "charge": 1, "energy_eV": 0.12}, "HSE06": {"program": "our DFT code", "charge": 1, "energy_eV": 0.2, "by_charge_with_fermi_level_at_valence_band_top_eV": {"+1": -1.49}}, "rev-vdW-DF2": {"program": "VASP, shifted towards our DFT code", "charge": 1, "energy_eV": 0.1}, "agreement": {"on_the_sign": "too near zero to tell", "spread_eV": 0.1, "spread_as_percent_of_the_mean_size": 71}}, "explaining_quantities": {"about": "These are for the first supercell, and the charges that came out stable, except those whose energy is only an estimate. Each functional relaxes from the last one's structure, and stops once it's predicted to gain under 8 meV more (16 in r²SCAN, after its first step), so distances may be a few hundredths of an Å off its own minimum, or still the last one's. One k-point can split bonds that should be equal, by as much as 6% for a soft centre in a narrow gap, and so a splitting of that size doesn't show a real distortion. A guest's move off its site may be false too. Orbitals are Kohn–Sham ones at the supercell's one k-point, which misses the band edges, and count from that functional's own valence-band top with no correction for the cell's charge, so they aren't transition levels. The nearest atoms needn't all be bonded.", "host_band_edges_on_r²SCAN's_structure_with_the_mean_potentials_aligned": {"r²SCAN": {"valence_band_top_eV": 0.0, "conduction_band_bottom_eV": 2.7}, "HSE06": {"valence_band_top_eV": -0.45, "conduction_band_bottom_eV": 2.92}}, "host_static_permittivity_in_r²SCAN_principal_values": [8.5, 8.5, 8.5], "r²SCAN": {"moments_and_shares": "within VASP's atomic spheres", "nearest_atoms_of_the_replaced_atom_Å": {"Zn": [2.33, 2.33, 2.34, 2.34]}, "by_charge": {"+1": {"no_atom_moved_in_this_functional": true, "nearest_atoms_Å": {"Zn": [2.52, 2.53, 2.59, 2.6]}, "guest_off_its_site_Å": 0.02, "largest_move_of_a_host_atom_Å": 0.25, "the_cell's_moment_μB": 0, "highest_filled_orbital": {"eV": -0.16, "percent_on_the_guest": 1}, "lowest_empty_orbital": {"eV": 3.46, "percent_on_the_guest": 4}}, "-1": {"nearest_atoms_Å": {"Zn": [2.34, 2.34, 2.54, 3.09]}, "guest_off_its_site_Å": 0.88, "largest_move_of_a_host_atom_Å": 1.2, "the_cell's_moment_μB": 0, "highest_filled_orbital": {"eV": 1.76, "percent_on_the_guest": 10}, "lowest_empty_orbital": {"eV": 3.65, "percent_on_the_guest": 1}}}}, "HSE06": {"moments_and_shares": "Hirshfeld's and Voronoi's, in our DFT code", "nearest_atoms_of_the_replaced_atom_Å": {"Zn": [2.33, 2.33, 2.34, 2.34]}, "by_charge": {"+1": {"no_atom_moved_in_this_functional": true, "nearest_atoms_Å": {"Zn": [2.52, 2.53, 2.59, 2.6]}, "guest_off_its_site_Å": 0.02, "largest_move_of_a_host_atom_Å": 0.25, "the_cell's_moment_μB": 0, "highest_filled_orbital": {"eV": -0.19, "percent_on_the_guest": 0}, "lowest_empty_orbital": {"eV": 4.19, "percent_on_the_guest": 4}}}}, "DD-RSH-CAM": {"moments_and_shares": "Hirshfeld's and Voronoi's, in our DFT code", "nearest_atoms_of_the_replaced_atom_Å": {"Zn": [2.33, 2.33, 2.34, 2.34]}, "by_charge": {"+1": {"nearest_atoms_Å": {"Zn": [2.5, 2.5, 2.55, 2.56]}, "guest_off_its_site_Å": 0.01, "largest_move_of_a_host_atom_Å": 0.21, "the_cell's_moment_μB": 0, "highest_filled_orbital": {"eV": -0.21, "percent_on_the_guest": 0}, "lowest_empty_orbital": {"eV": 4.91, "percent_on_the_guest": 5}}, "-1": {"nearest_atoms_Å": {"Zn": [2.31, 2.31, 2.54, 3.1]}, "guest_off_its_site_Å": 0.88, "largest_move_of_a_host_atom_Å": 1.13, "the_cell's_moment_μB": 0, "highest_filled_orbital": {"eV": 2.38, "percent_on_the_guest": 9}, "lowest_empty_orbital": {"eV": 5.11, "percent_on_the_guest": 1}}}}}, "structure": {"host": {"relaxed_in": "r²SCAN", "relaxed_by": "our DFT code", "cell": {"a": 5.39}, "sites": [["Zn", "4a", 0, 0, 0], ["S", "4c", 0.25, 0.25, 0.25]], "starting_structure": "a measured one from the Crystallography Open Database"}, "defect_in_r²SCAN": {"supercell_vectors_Å": [[-8.085, 0.0, 8.085], [0.0, 8.085, 8.085], [-8.085, 8.085, 0.0]], "the_16_nearest_atoms_from_the_guest_by_charge_Å": {"+1": [["Zn", -1.47, -1.44, -1.46], ["Zn", 1.47, -1.44, 1.47], ["Zn", 1.48, 1.52, -1.48], ["Zn", -1.49, 1.52, 1.49], ["S", 0.01, -2.68, -2.7], ["S", 2.7, -2.68, -0.01], ["S", -0.02, -2.68, 2.7], ["S", -2.7, -2.68, 0.02], ["S", 2.7, 0.01, -2.7], ["S", 2.7, 0.04, 2.7], ["S", -2.7, 0.04, -2.7], ["S", -2.7, 0.01, 2.7], ["S", 2.7, 2.73, 0.02], ["S", -0.02, 2.73, -2.7], ["S", 0.02, 2.73, 2.71], ["S", -2.71, 2.73, -0.02]], "-1": [["Zn", 1.19, 1.82, -0.85], ["Zn", -1.82, -1.2, -0.84], ["Zn", 0.2, -0.24, 2.52], ["Zn", -1.44, 1.42, 2.34], ["S", 2.44, 0.3, -2.02], ["S", -0.32, -2.47, -2.01], ["S", 2.38, -2.39, 0.8], ["Zn", 1.03, -1.04, -3.3], ["S", -0.34, 3.04, -2.02], ["S", -3.07, 0.31, -2.01], ["Zn", 3.67, -1.1, -0.56], ["Zn", 1.1, -3.68, -0.56], ["S", 2.32, 3.02, 0.74], ["S", -3.03, -2.34, 0.75], ["Zn", -1.69, 1.65, -3.34], ["S", -2.84, 2.83, 0.87]]}}}, "notes": {"on all the methods": ["Charges from +1 to −1 were calculated, in a supercell of 54 atoms whose images lie 11.4 Å apart. There, at one mean-value k-point, away from Γ, VASP relaxed 29 defect structures with PBEsol, and then, with r²SCAN, the best at each charge that the defect held. A relaxation stops, often at its first step in the second functional, once it is predicted to gain under 4 meV more in the first or 8 meV in the second (16 after its first step), and that gain is counted. One that runs out of steps may have up to 50 meV left. The size correction (after Kumagai and Oba) uses a static permittivity of 8.5. Of the structures in PBEsol, 16 began from random distortions, at charges of +1 and −1, and seven of these came to no usable end. Where PBEsol left other forms near the best there, the lowest few were relaxed in r²SCAN too. Last, one in PBEsol began from the best structure of a nearby charge. That stage, with its finds carried to nearby charges, lowered the first supercell's own state by 0.09 eV at −1.", "Only the nearest neighbours are listed, so longer bonds may be left out.", "Every value leaves out spin–orbit coupling, which in r²SCAN narrows the host's gap by 0.02 eV (1%).", "The host was relaxed with its symmetry kept. On a coarser k-mesh that both codes took, VASP's gap with the supercell's PAW files differs from our DFT code's in HSE06 by −0.023 eV (−0.7%), and in DD-RSH-CAM by −0.018 eV (−0.4%).", "DD-RSH-CAM's share of exact exchange comes from the electronic permittivity in r²SCAN, and wasn't made self-consistent. Fitted to the screening in the random-phase approximation on r²SCAN's bands, its inverse range is 1.30 Å⁻¹.", "The search can still miss a lower structure. In 91 settled defects of a random sample, twelve further random starting structures at each charge that they held lowered the least energy at some Fermi level by over 0.1 eV in 11, in r²SCAN's first supercell. The median of those falls was 0.4 eV (17% of the gap), and the largest 1.9 eV. Counting unstable charges too, 27 of 424 states fell by over 0.1 eV. This record's values include no such further random structures.", "At a charge of −1, the stage with random starts replaced the search's earlier state, for a gain of under 0.5 eV. That earlier state didn't go on to any larger supercell or hybrid, where it could be the lower. ", "To scale any error here, 0.1 eV is 3% of this crystal's gap in HSE06. The tests and other runs of ours that the methods' notes cite mostly used earlier builds of the programs."], "on r²SCAN": ["Aligned by the mean electrostatic potential, HSE06's valence-band top lies 0.45 eV below r²SCAN's, and its conduction-band bottom 0.22 eV above r²SCAN's, whose gap is 2.70 eV with the supercell's settings. Unless it is said below, a deep level stays put while those edges move, so its depth changes by that edge's shift.", "With r²SCAN, VASP also relaxed the states that are stable or nearly so in a larger supercell, of 128 atoms whose images lie 15.2 Å apart, and corrected them likewise. That changed their energies by 0.00 eV at +1 and −0.05 eV at −1. The results include those changes, while the structures are the first cell's. Any other charge takes the change of the nearest one that was repeated. Counting from the valence-band top, the first cell alone gave (+1/0) shallow, about 0.038 eV from the conduction-band bottom by a hydrogen-like model; (0/−1) at 3.36 eV.", "The level (+1/−1) takes more than one electron at once, but there the charge 0 lies 0.02 eV higher by a hydrogen-like estimate, so near that a negative U isn't shown.", "At a charge of +1, it has 4 Zn at 2.52 to 2.60 Å, where S had 4 Zn at 2.33 Å. At a charge of −1, it has 3 Zn at 2.34 to 2.54 Å, where S had 4 Zn at 2.33 Å (of which 1 Zn is now 3.09 Å away), and lies 0.9 Å off the site, and one Zn atom has moved 1.2 Å off its site.", "Cl₂ is taken as no richer than at 1000 K and 1 bar, and all else is at 0 K. With the Fermi level less than 1.46 eV above the valence-band top its energy is below zero, so it would form until it had pushed the Fermi level back.", "The level (+1/−1) lies so near the conduction-band bottom that the charge −1 may not be stable. HSE06 often makes so wide a gap too narrow, by a few tenths of an eV or, in the widest, by over 2 eV, so levels may lie further from one edge or both than is given, and one just inside the true gap may be missed. The edges' error also passes into the formation energies of charged states, and of those with a shallow or localised carrier.", "The chemical potentials rest on energies at 0 K in r²SCAN, by our DFT code, of the elements, the host and any competing phases, each relaxed within its symmetry and searched for lower magnetic states in small cells. Those phases were picked from lists of known and predicted crystals by earlier calculations and learned potentials' estimates, so one may have been missed. Unmeasured cells that seem to be only the host with a little of the guest weren't counted."], "on HSE06": ["Our DFT code then relaxed the perfect cell and two of the defect's structures in HSE06, on the same lattice. The perfect cell's atoms hardly moved. The valence-band top is the perfect cell's highest level, moved by HSE06's step from its k-point to the true top, and the gap of 3.4 eV is HSE06's by our DFT code.", "At each structure's end our DFT code searched for a lower electronic state, with the net spin free. The atoms were held in that search, so it can miss a state that is lower only once they have moved. For the states that count it found none more than 0.03 eV lower.", "With r²SCAN, VASP also relaxed the states that are stable or nearly so in a larger supercell, of 128 atoms whose images lie 15.2 Å apart, and corrected them likewise. That changed their energies by 0.00 eV at +1 and −0.05 eV at −1. HSE06 wasn't run in that cell, and its energies at those charges are given the same changes. Any other charge takes the change of the nearest one that was repeated.", "As the Fermi level rises through the gap, the defect's charge goes from +1 to 0. (+1/0) is shallow: no deeper state of its electron was found, and a hydrogen-like model with a calculated band mass of 0.2 free-electron masses binds it by roughly 0.038 eV. No negative state was found to be stable in the gap (though the crossing (+1/−1) lies only 0.05 eV inside the conduction band).", "Counting from the valence-band top, the study from r²SCAN's energies, in the same gap, has (+1/−1) at 3.32 eV.", "At a charge of +1, it has 4 Zn at 2.52 to 2.60 Å, where S had 4 Zn at 2.33 Å.", "At a charge of −1 it can rearrange, but the best such structure that was found misses being stable by 0.14 eV where it comes nearest: it has 3 Zn at 2.33 to 2.54 Å, where S had 4 Zn at 2.33 Å (of which 1 Zn is now 3.11 Å away), and lies 0.9 Å off the site, and one Zn atom has moved 1.2 Å off its site.", "The defect's own relaxation in HSE06 gained 0.00 eV at +1 and 0.01 eV at −1.", "A shallow level's depth isn't the hybrid's own, since the model takes the mass and permittivity that the study in r²SCAN used. HSE06 often makes so wide a gap too narrow, by a few tenths of an eV or, in the widest, by over 2 eV, so levels may lie further from one edge or both than is given, and one just inside the true gap may be missed."], "on DD-RSH-CAM": ["Our DFT code then relaxed the perfect cell and two of the defect's structures in DD-RSH-CAM, on the same lattice. The perfect cell's atoms hardly moved. The valence-band top is the perfect cell's highest level, moved by DD-RSH-CAM's step from its k-point to the true top, and the gap of 4.1 eV is DD-RSH-CAM's by our DFT code. DD-RSH-CAM's share of exact exchange falls from 100% at short range to 18% at long range, which is the inverse of the crystal's electronic permittivity, and is half way between at 0.4 Å.", "At each structure's end our DFT code searched for a lower electronic state, with the net spin free. The atoms were held in that search, so it can miss a state that is lower only once they have moved. For the states that count it found none more than 0.03 eV lower.", "With r²SCAN, VASP also relaxed the states that are stable or nearly so in a larger supercell, of 128 atoms whose images lie 15.2 Å apart, and corrected them likewise. That changed their energies by 0.00 eV at +1 and −0.05 eV at −1. DD-RSH-CAM wasn't run in that cell, and its energies at those charges are given the same changes. Any other charge takes the change of the nearest one that was repeated.", "As the Fermi level rises through the gap, the defect's charge goes from +1 to −1. (+1/−1) lies 3.97 eV above the valence-band top and 0.12 eV below the conduction-band bottom. It takes more than one electron at once, but there the charge 0 lies 0.09 eV higher by a hydrogen-like estimate, so near that a negative U isn't shown.", "Counting from the valence-band top, the study from r²SCAN's energies, in HSE06's gap of 3.4 eV, has (+1/−1) at 3.32 eV. That puts (+1/−1) 0.05 eV below HSE06's conduction-band bottom.", "At a charge of +1, it has 4 Zn at 2.50 to 2.56 Å, where S had 4 Zn at 2.33 Å. At a charge of −1, it has 3 Zn at 2.31 to 2.54 Å, where S had 4 Zn at 2.33 Å (of which 1 Zn is now 3.10 Å away), and lies 0.9 Å off the site, and one Zn atom has moved 1.1 Å off its site.", "The defect's own relaxation in DD-RSH-CAM gained 0.01 eV at +1 and 0.03 eV at −1."]}, "run_times": ["HSE06 single point, with a search for lower states, in our DFT code (54 atoms): 205 s on 8 vCPUs (AMD EPYC).", "HSE06 relaxation, with a search for lower states, in our DFT code, 3 runs (54 atoms): 66 to 144 s each on 8 vCPUs (AMD EPYC).", "HSE06 band edges of the host in our DFT code (2 atoms): 11 s on 16 vCPUs (Intel Xeon).", "DD-RSH-CAM single point, with a search for lower states, in our DFT code (54 atoms): 229 s on 8 vCPUs (AMD EPYC).", "DD-RSH-CAM relaxation, with a search for lower states, in our DFT code, 3 runs (54 atoms): 110 to 340 s each on 8 vCPUs (AMD EPYC).", "DD-RSH-CAM band edges of the host in our DFT code (2 atoms): 15 s on 16 vCPUs (Intel Xeon).", "HSE06 single point of a reference in our DFT code, 2 runs (2 to 32 atoms): 5 to 67 s each on 8 vCPUs (AMD EPYC).", "r²SCAN single point, with a search for lower states, in our DFT code, 3 runs (54 atoms): 33 to 119 s each on 8 vCPUs (AMD EPYC, Intel Xeon).", "r²SCAN single point of a reference in our DFT code, 2 runs (2 to 32 atoms): 4 to 5 s each on 8 vCPUs (AMD EPYC)."]}